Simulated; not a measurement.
{"formula": "C8H10CdCl2N4", "space_group": "Pc", "property": "surface energy and band edges", "of": {"face": "(0 0 1)", "terminations": ["Cl, with Cl at 1.20 Å beneath it as cut", "H, with H at 0.62 Å beneath it as cut"]}, "method": {"name": "r²SCAN+rVV10 on a slab", "program": "dft"}, "notes": ["The cut isn't flat, but goes round some atoms.", "The cut breaks no bond between nearest neighbours.", "The slab's two sides differ, so its energy and stress are their means, and any pair of numbers is in the order of the terminations.", "The slab is bare and stoichiometric. A learned potential (PET-OMat) chose its cut.", "The remaining notes are on the crystal's structure and ground state.", "The gap in r²SCAN+rVV10 is typically 20 to 30% too narrow, by our tests."], "caution": "Some of these results are doubtful; see the notes after them.", "structure": {"cell": {"a": 8.239, "b": 5.765, "c": 12.802, "beta": 112.96}, "sites": [["Cd", "2a", -0.0042, 0.0035, -0.0039], ["C", "2a", 0.0728, 0.4614, 0.8681], ["C", "2a", 0.1992, 0.2331, 0.2818], ["C", "2a", 0.3087, 0.2602, 0.9583], ["C", "2a", 0.3587, 0.4459, 0.9116], ["C", "2a", 0.6065, 0.4206, 0.2337], ["C", "2a", 0.6656, 0.2342, 0.3043], ["C", "2a", 0.7518, 0.2495, 0.6778], ["C", "2a", 0.8937, 0.4478, 0.3264], ["N", "2a", 0.1307, 0.2703, 0.9305], ["N", "2a", 0.2091, 0.4295, 0.355], ["N", "2a", 0.7511, 0.4465, 0.7485], ["N", "2a", 0.8444, 0.252, 0.3614], ["H", "2a", 0.0672, 0.1601, 0.2513], ["H", "2a", 0.2259, 0.2931, 0.2093], ["H", "2a", 0.2946, 0.1013, 0.328], ["H", "2a", 0.3886, 0.1229, 0.0105], ["H", "2a", 0.4849, 0.4952, 0.9118], ["H", "2a", 0.4774, 0.4722, 0.175], ["H", "2a", 0.5932, 0.0895, 0.3181], ["H", "2a", 0.6275, 0.157, 0.6542], ["H", "2a", 0.7675, 0.3123, 0.6019], ["H", "2a", 0.8596, 0.1334, 0.7243], ["Cl", "2a", 0.239, 0.2146, 0.6327], ["Cl", "2a", 0.7688, 0.2193, 0.031]], "relaxed_in": "r²SCAN+rVV10", "starting_structure": "a measured one from the Crystallography Open Database", "slab": {"atoms": 100, "thickness_A": 23.6, "surface_cell": {"a": 5.76, "b": 8.24, "gamma": 90.0}}}, "values": {"mean_surface_energy_J_per_m2": null, "ionisation_energy_eV": null, "electron_affinity_eV": null}, "ground_state": {"method": "r²SCAN+rVV10", "program": "dft", "energy_above_hull_meV_per_atom": 193, "magnetic_order": "none"}, "notes_on_the_results": {"notes": ["As cut, the slab has an electric field inside, from a polar cut or from charge that passes between its sides, and it wasn't relaxed. Another termination of this face needn't have one. Such a field tilts a slab's levels, and makes its energy depend on its thickness. So its figures are unreliable, and none is given as a value.", "The remaining notes are on the crystal's structure and ground state.", "The crystal's relaxation moved far from the starting structure.", "Its volume ends 6% smaller and its cell's c ends 16% shorter than in the measured structure from which it began. The calculation leaves out thermal and zero-point expansion."], "on_the_method": {"known_error": "None applies, since it gives no value."}}, "run_times": {"this_property": ["The learned potential PET-OMat, first guess at the structure, which DFT may not use (50 atoms): 18 s on 4 vCPUs (Intel Xeon).", "The learned potential PET-OMat, screening and relaxations of candidate slabs, 9 runs: from 11 s (at most 128 atoms) to 17 min (at most 200 atoms, 9 faces) on 16 vCPUs, summing to 60 min.", "r²SCAN+rVV10 single point, 21 runs: from 11 s (50 atoms, 30 k-points) to 8.7 min (200 atoms, 40 k-points, cell with vacuum) on 16 vCPUs, summing to 35 min.", "r²SCAN+rVV10 relaxation in a fixed cell, 2 runs (150 atoms, 4 k-points, cell with vacuum): 2.5 min (15 steps) and 3.6 min (21 steps) on 16 vCPUs (AMD EPYC).", "r²SCAN+rVV10 single point with band energies (50 atoms, 12 k-points, bands at 1 k-point): 8 s on 16 vCPUs (AMD EPYC).", "HSE06 single point with band energies (50 atoms, 12 k-points, bands at 2 k-points): 29 s on 16 vCPUs (AMD EPYC).", "Together these used 27 vCPU-hours.", "These runs were for 7 cuts of its faces together."]}}